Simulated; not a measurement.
{"formula": "CuCl", "space_group": "F-43m", "property": "dielectric response", "method": {"name": "r²SCAN perturbation theory, at 0 K", "program": "dft", "known_error": "In our tests against measurements, in r²SCAN, electronic permittivities under 5, in transition metals' compounds, were typically 10% off (4 crystals), and static ones under 20 were 4% off (85, mostly measured at room temperature)."}, "notes": ["In our tests on crystals that have gaps under 1.5 eV and no Pb or Bi, the electronic permittivity was up to 40% off.", "Our six compounds of Cu had electronic permittivities 15 to 38% too high.", "The indices and the reflectance, at normal incidence, hold well below the gap and above the vibrations, and the polarisability is by Clausius and Mossotti's relation.", "The listed frequencies are harmonic, at Γ and transverse, with each degenerate set given once. Stability away from Γ wasn't calculated.", "The static permittivity is for a cell that keeps its shape, so it leaves out any part from a piezoelectric strain.", "The remaining notes are on the crystal's structure and ground state.", "Another structure of this formula, one from Alexandria in space group I4/m, lies 24 meV per atom below the crystal.", "A real form can lie above another if it is made at high pressure or temperature. DFT can also misrank two forms, as r²SCAN puts rutile above anatase, and hcp Co above bcc.", "r²SCAN binds monovalent Cu in halides too weakly against divalent Cu and the metal, by 0.3 to 0.5 eV for each Cu atom in our tests against measurement. So it makes the real CuCl, CuBr and CuI unstable, and halides with less Cu too stable.", "r²SCAN puts Cu's and Ag's filled d levels too high, so such a compound's gap is typically 1 to 2 eV too narrow, and can close."], "caution": "Some of these results are doubtful; see the notes after them.", "values": {"static_permittivity": 6.95, "electronic_permittivity": 4.5, "ionic_permittivity": 2.45, "refractive_index": 2.12, "principal_refractive_indices": [2.121, 2.121, 2.121], "birefringence": 0.0, "reflectance_below_the_gap": 0.129, "electronic_polarisability_Å3_per_formula_unit": 4.94, "static_permittivity_tensor": [[6.95, 0, 0], [0, 6.95, 0], [0, 0, 6.95]], "electronic_permittivity_tensor": [[4.5, 0, 0], [0, 4.5, 0], [0, 0, 4.5]], "born_charges_e": [{"site": "Cu", "mean": 1.03}, {"site": "Cl", "mean": -1.03}], "infrared_active_frequencies_cm-1": [156], "permittivity_that_each_adds": [2.45], "other_optical_frequencies_cm-1": [], "highest_polar_longitudinal_frequency_cm-1": 194}, "measured": ["The measured highest zone-centre phonon that isn't an LO mode is 166 cm⁻¹, a mode with strong anharmonic coupling to pairs of phonons, at 4.2 K, by inelastic neutron scattering (quoted by Serrano et al., Physical Review B, 2002).", "The measured static permittivity is 6.1, at 80 K, from the polariton dispersion, on a single crystal (Vardeny and Brafman, Physical Review B, 1980).", "The measured electronic permittivity is 3.61 (quoted by Vardeny and Brafman, Physical Review B, 1980).", "A measured frequency includes anharmonicity, which a harmonic one leaves out, and a mode that the measurement doesn't see can lie higher.", "A static permittivity can change greatly with temperature where a phonon is soft.", "Measured: electronic permittivity 3.57 (zincblende).", "Measured: highest zone-centre phonon 173 cm⁻¹ (single crystal, 80 K, Raman).", "Measured: refractive index 1.933 (zincblende, single crystal, at 671 nm).", "Measured: refractive index 1.88 (single crystal, at 10000 nm, 298 K).", "Measured: refractive index 1.93 (visible light).", "Measured: static permittivity 7.9 (300 K).", "Measured: static permittivity 8.3 (cubic, -43m, clamped).", "Measured: zone-centre LO phonon 220 cm⁻¹.", "Measured: zone-centre LO phonon 25.9 meV, or 209 cm⁻¹ (zincblende, 4 K)."], "structure": {"cell": {"a": 5.357}, "sites": [["Cu", "4a", 0, 0, 0], ["Cl", "4c", 0.25, 0.25, 0.25]], "relaxed_in": "r²SCAN", "starting_structure": "a measured one from the Crystallography Open Database"}, "ground_state": {"method": "r²SCAN", "program": "dft", "energy_above_hull_meV_per_atom": 53, "magnetic_order": "none"}, "notes_on_the_results": {"notes": ["The k-mesh may be coarse for the vibrations. It wasn't refined further, since a small error in their forces would change the static permittivity by under 4%.", "The least direct gap is only 0.97 eV in r²SCAN, whose gaps are usually too narrow, so the electronic permittivity and the figures that grow with it may be too large. In our tests r²SCAN's ε∞ was 7% above measurement in GaAs, but 29% in Cu₂O, whose band edge has d states.", "The ions' part of the static permittivity comes from the vibration at 156 cm⁻¹, whose kinetic energy is 64% Cl and 36% Cu."]}, "run_times": {"this_property": ["r²SCAN DFPT Γ-point phonons, permittivity and Born charges with their ground state (2 atoms, 8×8×8 k-mesh, further k-points of its own for the field's response): 7 s on 4 vCPUs (Intel Xeon)."]}}